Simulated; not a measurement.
{"formula": "La2SnS5", "space_group": "Pbam", "property": "band gap", "method": {"name": "HSE06, without phonons or spin–orbit coupling, but for the values that name the coupling", "program": "dft"}, "notes": ["HSE06's band edges were sought on its k-mesh, at points where the ground state's bands lie at or near their edges, and where its own levels pointed to a narrower gap. So a place that symmetry doesn't fix is usually taken from those bands, and is only rough.", "The change that spin–orbit coupling makes to the gap is from HSE06 made self-consistent with it.", "Coordinates of k are in the reciprocal axes of the conventional cell.", "The remaining notes are on the crystal's structure and ground state.", "The ground state's two gaps alone don't show whether spin–orbit coupling has inverted the bands."], "structure": {"cell": {"a": 7.979, "b": 11.352, "c": 4.024}, "sites": [["La", "4g", 0.0741, 0.3312, 0], ["Sn", "2b", 0, 0, 0.5], ["S", "2d", 0, 0.5, 0.5], ["S", "4g", 0.1866, 0.0697, 0], ["S", "4h", 0.1432, 0.7987, 0.5]], "relaxed_in": "r²SCAN", "starting_structure": "a calculated one from the Materials Project"}, "values": {"band_gap_eV": 0.59, "gap_type": "indirect", "valence_top_at": "near k = (0, 0, 0.13)", "conduction_bottom_at": "Γ", "least_direct_gap_eV": 0.73, "least_direct_gap_at": "Γ", "band_gap_with_spin_orbit_eV": 0.59, "least_direct_gap_with_spin_orbit_eV": 0.73}, "ground_state": {"method": "r²SCAN", "program": "dft", "energy_above_hull_meV_per_atom": 0, "band_gap_eV": 0.2, "band_gap_with_spin_orbit_eV": 0.21, "magnetic_order": "none"}, "notes_on_the_results": {"notes": ["At their nearest, the two edges' k-points lie 0.21 Å⁻¹ apart."], "on_the_method": {"known_error": "In our tests on 27 semiconductors to which it gave under 1 eV, HSE06 missed the measured gap by 0.2 eV on average."}}, "run_times": {"this_property": ["HSE06 single point with band energies, 2 runs (16 atoms, 48 k-points): 2.1 min (bands at 4 k-points) and 3.7 min (bands at 1 k-point) on 32 vCPUs.", "HSE06 single point with band energies, 4 runs (16 atoms): from 76 s (18 k-points, bands at 2 k-points) to 2.3 min (30 k-points, bands at 7 k-points) on 16 vCPUs, summing to 7.3 min.", "HSE06+SOC single point with band energies, 2 runs (16 atoms, 30 k-points): 11 min (bands at 1 k-point) and 13 min (bands at 7 k-points) on 16 vCPUs (AMD EPYC).", "Together these used 11 vCPU-hours."]}}